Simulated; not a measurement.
{"formula": "Ba2CaOsN4", "space_group": "Pmmn", "property": "Mössbauer parameters", "of": {"nucleus": "189Os"}, "method": {"name": "r²SCAN", "program": "dft", "known_error": "These runs use's own PAW data, which differ from the ground state's."}, "notes": ["The parameters are for atoms at rest. Velocities are for the γ ray of 36.2 keV. The coupling is eQVzz, for the ground level's tabulated quadrupole moment Q of +860 mb (Stone, IAEA, INDC(NDS)-0833, 2021).", "The isomer shift is against a source of ¹⁸⁹Ir, from the density at the nucleus by a straight line that is fitted to the measured shifts of 5 sites. So few sites, none of them in an alloy, make the known error itself unsure, and three of them are complex ions, which we calculated in salts of our own choice. We haven't compared this nucleus's calculated couplings with measured ones.", "Spin–orbit coupling is left out, which can move the gradients at and beside Os. In our tests it moved some heavy elements' by next to nothing, and Bi's in Bi₂Se₃ by over half."], "caution": "The crystal's structure or ground state is in some doubt; see the notes after the results.", "values": {"sites": {"Os": {"isomer_shift_mm_per_s": -2.3, "quadrupole_coupling_mm_per_s": -18.19, "Vzz_1e21_V_per_m2": -25.5, "asymmetry": 0.17, "Vzz_axis": "along c"}}}, "structure": {"origin_choice": 2, "cell": {"a": 6.028, "b": 7.776, "c": 6.492}, "sites": [["Ba", "4e", 0.25, 0.0117, 0.2234], ["Ca", "2a", 0.25, 0.25, 0.7676], ["Os", "2b", 0.25, 0.75, 0.7853], ["N", "4e", 0.25, 0.5501, 0.6501], ["N", "4f", 0.5297, 0.25, 0.9976]], "relaxed_in": "r²SCAN", "starting_structure": "a calculated one from the Alexandria database"}, "ground_state": {"method": "r²SCAN", "program": "dft", "energy_above_hull_meV_per_atom": 49, "magnetic_order": "none"}, "notes_on_the_results": {"notes": ["By Löwdin's projections in the DFT code, Os's d orbitals hold 6.09 electrons, and dxy + dx²−y² − (dxz + dyz)/2 − dz² is −0.16, with z along the axis of Vzz. These counts move charge from anions to cations, so they compare only between sites with like neighbours, and to about 0.03 electron. A positive imbalance makes Vzz more positive, but uneven p orbitals, which aren't counted, often outweigh it.", "The remaining notes are on the crystal's structure and ground state.", "In r²SCAN, a gap as narrow as this crystal's is often half the real one, or less."]}, "run_times": {"this_property": ["r²SCAN single point with electric field gradients (16 atoms, 144 k-points): 43 s on 4 vCPUs (Intel Xeon).", "r²SCAN single point (16 atoms, 144 k-points): 53 s on 4 vCPUs (Intel Xeon).", "Together these used 6.4 vCPU-minutes."]}}